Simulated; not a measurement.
{"formula": "C8H34Al2N6O16P4", "space_group": "P-1", "property": "spin–orbit splittings at the band edges", "method": {"name": "r²SCAN with spin–orbit coupling", "program": "dft", "known_error": "In our tests on 11 semiconductors with no atom heavier than tellurium, r²SCAN's split-off energies were typically 5% under the measured ones (in Carrier and Wei, arXiv:cond-mat/0403409), while its gaps are usually too narrow, and its spin splittings have had only one test against measurement (Sakano et al., arXiv:1205.3005)."}, "notes": ["The bands, and so the gap, were made self-consistent with spin–orbit coupling, with no atom moved.", "The crystal has an inversion, which with time reversal keeps every level twofold, so no band's spins are split.", "Coordinates of k are in the reciprocal axes of the conventional cell.", "The remaining notes are on the crystal's structure and ground state.", "The gap in r²SCAN+rVV10 is typically 20 to 30% too narrow, by our tests."], "values": {"r²SCAN_gap_without_the_coupling_eV": 5.99, "r²SCAN_gap_with_the_coupling_eV": 5.99, "valence_top_at": "zone-boundary point k = (0, 0.5, 0)", "conduction_bottom_at": "Γ", "valence_spin_splitting_meV": 0, "valence_spin_splitting_coefficient_α_eV_Å": 0, "conduction_spin_splitting_meV": 0, "conduction_spin_splitting_coefficient_α_eV_Å": 0}, "structure": {"cell": {"a": 8.529, "b": 8.926, "c": 9.163, "alpha": 97.94, "beta": 116.45, "gamma": 99.35}, "sites": [["N", "2i", 0.0535, 0.2362, 0.0335], ["N", "2i", 0.2035, 0.083, 0.478], ["N", "2i", 0.2311, 0.643, 0.4546], ["H", "2i", -0.0018, 0.4492, 0.0959], ["H", "2i", 0.017, 0.1154, 0.6504], ["H", "2i", 0.0336, 0.3364, 0.244], ["H", "2i", 0.0796, 0.8255, 0.0317], ["H", "2i", 0.075, 0.934, 0.6565], ["H", "2i", 0.0906, 0.2716, 0.9468], ["H", "2i", 0.0981, 0.6463, 0.3782], ["H", "2i", 0.128, 0.1593, 0.0909], ["H", "2i", 0.2282, 0.0672, 0.3752], ["H", "2i", 0.2213, 0.2025, 0.5222], ["H", "2i", 0.2255, 0.546, 0.5072], ["H", "2i", 0.2945, 0.0374, 0.5699], ["H", "2i", 0.2722, 0.7021, 0.2586], ["H", "2i", 0.299, 0.7446, 0.5505], ["H", "2i", 0.3364, 0.4657, 0.1678], ["H", "2i", 0.357, 0.3951, 0.3435], ["H", "2i", 0.4653, 0.6772, 0.4262], ["Al", "2i", 0.4703, 0.7448, 0.001], ["C", "2i", 0.0136, 0.0024, 0.4239], ["C", "2i", 0.0823, 0.3751, 0.1602], ["C", "2i", 0.2821, 0.461, 0.2555], ["C", "2i", 0.3199, 0.6289, 0.3474], ["P", "2i", 0.2541, 0.4193, 0.7553], ["P", "2i", 0.3911, 0.0253, 0.1598], ["O", "2i", 0.1058, 0.36, 0.7978], ["O", "2i", 0.1908, 0.381, 0.5676], ["O", "2i", 0.2364, 0.0354, 0.1986], ["O", "2i", 0.3253, 0.5999, 0.8201], ["O", "2i", 0.3459, 0.8517, 0.0625], ["O", "2i", 0.3777, 0.1288, 0.0329], ["O", "2i", 0.4152, 0.3447, 0.8404], ["O", "2i", 0.4219, 0.9279, 0.6894]], "relaxed_in": "r²SCAN+rVV10", "starting_structure": "a measured one from the Crystallography Open Database"}, "ground_state": {"method": "r²SCAN+rVV10", "program": "dft", "energy_above_hull_meV_per_atom": 52, "magnetic_order": "none"}, "notes_on_the_results": {"notes": ["Without the coupling, neither edge is a threefold level that lies clear of the other bands, so no split-off energy is given."]}, "run_times": {"this_property": ["r²SCAN single point, 2 runs (70 atoms): 12 s (3×3×3 k-mesh) and 36 s (72 k-points) on 16 vCPUs (AMD EPYC).", "r²SCAN single point with band energies, 2 runs (70 atoms, 3×3×3 k-mesh): 16 s (bands at 14 k-points) and 34 s (bands at 77 k-points) on 16 vCPUs (AMD EPYC).", "r²SCAN+SOC single point with band energies (70 atoms, 3×3×3 k-mesh, with a search for the band edges over many further k-points): 45 s on 16 vCPUs (AMD EPYC).", "Together these used 38 vCPU-minutes."]}}